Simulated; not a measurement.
{"formula": "Ag8Zn2Al", "space_group": "C2/m", "property": "electric field gradients and quadrupole couplings", "method": {"name": "r²SCAN", "program": "dft", "known_error": "In our tests on 74 crystals, 83 quadrupole couplings of various elements lay typically 10% from the measured ones, and within 25% four times in five, though small ones can be far off."}, "notes": ["The gradients are for atoms at rest. Vzz is the tensor's principal value of largest size. A coupling is the size of eQVzz/h, for the isotope's tabulated quadrupole moment Q (Stone, IAEA, INDC(NDS)-0833, 2021). A site's number counts its element's sites in the structure's order."], "caution": "Some of these results are doubtful; see the notes after them.", "structure": {"cell": {"a": 14.278, "b": 4.147, "c": 6.393, "beta": 107.05}, "sites": [["Ag", "4i", 0.0962, 0, 0.4532], ["Ag", "4i", 0.1796, 0, 0.9206], ["Ag", "4i", 0.3579, 0, 0.8031], ["Ag", "4i", 0.4543, 0, 0.2681], ["Zn", "4i", 0.2772, 0, 0.359], ["Al", "2a", 0, 0, 0]], "relaxed_in": "r²SCAN", "starting_structure": "a calculated one from the Alexandria database"}, "values": {"sites": {"Ag1": {"Vzz_1e21_V_per_m2": 2.19, "asymmetry": 0.88}, "Ag2": {"Vzz_1e21_V_per_m2": -1.36, "asymmetry": 0.74}, "Ag3": {"Vzz_1e21_V_per_m2": -3.03, "asymmetry": 0.91}, "Ag4": {"Vzz_1e21_V_per_m2": 1.63, "asymmetry": 0.57}, "Zn": {"Vzz_1e21_V_per_m2": -1.04, "asymmetry": 0.44, "isotope": "67Zn", "quadrupole_coupling_size_MHz": 3.06, "highest_NQR_line_MHz": 0.886}, "Al": {"Vzz_1e21_V_per_m2": -0.59, "asymmetry": 0.51, "Vzz_axis": "at 12° to its shortest bond (to Ag)", "isotope": "27Al", "quadrupole_coupling_size_MHz": 2.09, "highest_NQR_line_MHz": 0.6}}}, "ground_state": {"method": "r²SCAN", "program": "dft", "energy_above_hull_meV_per_atom": 24, "magnetic_order": "none"}, "notes_on_the_results": {"notes": ["By Löwdin's projections, Al's p orbital along the axis of Vzz holds 0.97 electrons, and the two across it 0.92 each on average. These counts move charge from anions to cations, so they compare only between sites with like neighbours, and to about 0.03 electron. In our tests an imbalance of under 0.2 electron followed the gradient poorly.", "At Ag1, Ag2, Ag3, Ag4 and Zn, a coarser mesh of k-points may change the gradient by up to a quarter, or by 0.04 × 10²¹ V/m² where it is small.", "Where the asymmetry is near 1, Vzz's sign and axis say little."]}, "run_times": {"this_property": ["r²SCAN single point with electric field gradients, 2 runs (11 atoms): 16 s (540 k-points) and 26 s (1,125 k-points) on 16 vCPUs (AMD EPYC).", "r²SCAN single point (11 atoms, 540 k-points): 22 s on 16 vCPUs (AMD EPYC).", "Together these used 17 vCPU-minutes."]}}